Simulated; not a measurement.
{"formula": "MnCO3", "space_group": "R-3c", "property": "infrared spectrum", "method": {"name": "PBEsol+U (U = 3.9 eV on Mn), from the harmonic vibrations at Γ and the Born charges", "program": "dft", "known_error": "In our tests of r²SCAN on 200 measured infrared and Raman lines of 41 crystals, half of the frequencies were within 1.6% and nine in ten within 7%, soft ones worst, but no intensity was compared with a measurement; none of those tests was in PBEsol+U."}, "notes": ["By symmetry, the optical modes are A1g + 4Eg, seen in Raman spectra alone; 3A2u + 5Eu, seen in infrared spectra alone; and 2A1u + 3A2g, seen in neither.", "The lines are at their harmonic, transverse frequencies. Stability away from Γ wasn't calculated. Only some are described one by one, mostly the strongest. Intensities are areas, averaged over directions and for a mole of the formula as it's written. A relative one has the largest as 100, and is null where symmetry forbids the line. Brackets give the direction of the field that is absorbed. Only the main shares of the kinetic energy are given. A line with no motion named may still stretch bonds.", "The remaining notes are on the crystal's structure and ground state.", "In our tests on oxides of divalent Mn or Ni, the gap in r²SCAN with a U was mostly too narrow, by up to 1.8 eV.", "r²SCAN+U can choose the wrong magnetic order, or give one to a crystal that really has none."], "structure": {"cell": {"a": 4.788, "c": 15.629}, "sites": [["Mn", "6b", 0, 0, 0], ["C", "6a", 0, 0, 0.25], ["O", "18e", 0.2686, 0, 0.25]], "relaxed_in": "r²SCAN+U (U = 1.7 eV on Mn)", "starting_structure": "a measured one from the Crystallography Open Database"}, "values": {"infrared_active_lines": 8, "strongest_line_cm-1": 1393, "its_intensity_km_per_mol": 3152, "total_intensity_km_per_mol": 4011, "highest_polar_longitudinal_frequency_cm-1": 1544, "lines": [{"frequency_cm-1": 139, "symmetry": "A2u (∥ c)", "relative_intensity": 3, "raman_active": false, "kinetic_energy": "O 61%, Mn 34%"}, {"frequency_cm-1": 155, "symmetry": "Eu (⊥ c)", "relative_intensity": 2, "raman_active": false, "kinetic_energy": "O 52%, Mn 46%"}, {"frequency_cm-1": 188, "symmetry": "Eu (⊥ c)", "relative_intensity": 4, "raman_active": false, "kinetic_energy": "Mn 77%, O 23%"}, {"frequency_cm-1": 277, "symmetry": "Eu (⊥ c)", "relative_intensity": 12, "raman_active": false, "kinetic_energy": "O 65%, Mn 29%", "motion": "stretches Mn–O"}, {"frequency_cm-1": 305, "symmetry": "A2u (∥ c)", "relative_intensity": 4, "raman_active": false, "kinetic_energy": "O 75%, Mn 19%", "motion": "turns CO₃ groups"}, {"frequency_cm-1": 816, "symmetry": "A2u (∥ c)", "relative_intensity": 2, "raman_active": false, "kinetic_energy": "C 78%, O 22%", "motion": "bends CO₃ groups"}, {"frequency_cm-1": 1393, "symmetry": "Eu (⊥ c)", "relative_intensity": 100, "raman_active": false, "kinetic_energy": "C 73%, O 26%", "motion": "stretches C–O antisymmetrically"}, {"frequency_cm-1": 1412, "symmetry": "Eg", "relative_intensity": null, "raman_active": true, "kinetic_energy": "C 75%, O 25%", "motion": "stretches C–O antisymmetrically"}], "all_absorbing_lines_cm-1": [139, 155, 188, 277, 305, 699, 816, 1393], "their_relative_intensities": [3, 2, 4, 12, 4, 1, 2, 100]}, "measured": ["The measured highest Raman-active phonon that isn't an LO mode is 1414 cm⁻¹, at room temperature, by Raman scattering, on a single crystal (Liang et al., Minerals, 2023).", "A measured frequency includes anharmonicity, which a harmonic one leaves out, and a mode that the measurement doesn't see can lie higher."], "ground_state": {"method": "r²SCAN+U", "program": "dft", "energy_above_hull_meV_per_atom": 0, "magnetic_order": "antiferromagnetic"}, "notes_on_the_results": {"notes": ["Perturbation theory here doesn't take r²SCAN+U with spin, so the crystal was relaxed again in PBEsol+U, with a U of 3.9 eV on Mn. These results are for that crystal, and the structure that is given is the one from which it began. The new cell is 0.2% smaller, and its gap on the k-mesh is 4.03 eV.", "The Born charges, as means over directions and each element's atoms, are 2.53 for Mn, 2.34 for C and −1.62 for O."]}, "run_times": {"this_property": ["PBEsol+U single point, 2 runs (10 atoms, spin-polarised): 4 s (108 k-points) and 22 s (432 k-points) on 4 vCPUs.", "PBEsol+U relaxation (10 atoms, 108 k-points, spin-polarised, 4 steps): 19 s on 4 vCPUs (Intel Xeon).", "PBEsol+U single point with band energies (10 atoms, 432 k-points, bands at 141 k-points, spin-polarised): 5 s on 16 vCPUs (AMD EPYC).", "PBEsol+U single point with band energies (10 atoms, 432 k-points, bands at 40 k-points, spin-polarised): 12 s on 4 vCPUs (AMD EPYC).", "PBEsol+U DFPT Γ-point phonons, permittivity and Born charges with their ground state (10 atoms, 108 k-points, spin-polarised): 77 s on 16 vCPUs (AMD EPYC).", "Together these used 26 vCPU-minutes."]}}